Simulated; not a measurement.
{"formula": "Cr2P3", "space_group": "C2/m", "property": "band gap", "method": {"name": "HSE06, without phonons or spin–orbit coupling", "program": "dft", "known_error": "In our tests HSE06 closed several narrow gaps, of up to 0.3 eV, and an optical one of 0.75 eV. A zero can also be false where the real crystal has a lower symmetry."}, "notes": ["The run keeps the crystal's symmetry, so it could miss a gap that needs orbitals or charges to order.", "The remaining notes are on the crystal's structure and ground state.", "r²SCAN puts the magnetic metals Cr, Fe and Co too low in energy beside many of their compounds, so one that has been made can seem unstable, most of all where that element is among its competing phases.", "r²SCAN can give a metal moments that are too large, or that the real one lacks, and can choose the wrong order."], "caution": "The crystal's structure or ground state is in some doubt; see the notes after the results.", "structure": {"cell": {"a": 11.786, "b": 3.417, "c": 8.638, "beta": 123.06}, "sites": [["Cr", "4i", 0.1353, 0, 0.3539], ["Cr", "4i", 0.2441, 0, 0.1367], ["P", "4i", 0.1024, 0, 0.8178], ["P", "4i", 0.3799, 0, 0.4652], ["P", "4i", 0.4, 0, 0.8695]], "relaxed_in": "r²SCAN", "starting_structure": "a guess, made by putting other elements into a known structure and scaling its cell"}, "values": {"band_gap_eV": 0.0}, "ground_state": {"method": "r²SCAN", "program": "dft", "energy_above_hull_meV_per_atom": 115, "band_gap_eV": 0.0, "magnetic_order": "antiferromagnetic"}, "notes_on_the_results": {"notes": ["The remaining notes are on the crystal's structure and ground state.", "Started from a learned potential's guess instead, DFT relaxes the crystal into another form, with space group C2/m and 13.35 Å³ per atom, which is 16 meV per atom lower, and which the energy above the hull doesn't count."]}, "run_times": {"this_property": ["HSE06 single point with band energies (20 atoms, 60 k-points, bands at 8 k-points, spin-polarised): 76 s on 16 vCPUs (AMD EPYC).", "HSE06 single point (20 atoms, 60 k-points, spin-polarised): 42 s on 16 vCPUs (AMD EPYC).", "Together these used 31 vCPU-minutes."]}}